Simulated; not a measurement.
{"formula": "Al2P4S13", "space_group": "P-1", "property": "relaxed structure and formation energy", "method": {"name": "r²SCAN+rVV10", "program": "dft", "known_error": "On layered crystals in our tests, it missed measured formation enthalpies by 0.08 eV per atom and volumes by 1.9% on average. Its competing phases and elements may have used one too. Put on one zero, their energies agreed within 0.13 meV per atom in nine of ten, but about one magnetic run in fifty ended in another state."}, "notes": ["A learned potential took the relaxation's first steps, and DFT finished it. No distortion of lower symmetry was looked for, except any that an order of spins or orbitals brings, so the crystal may be unstable against one.", "The hull is built from a list of measured and predicted phases of these elements, in the same method. Most of those were relaxed by a learned potential and then loosely by DFT, which in a few left the potential's cell as it was.", "A label such as Al1 counts that element's sites, in the structure's order.", "The formation energy is relative to fcc Al, black P (measured enthalpies usually start from red P or else from white P, which lies higher) and orthorhombic S₈.", "Our list of phases has no other structure of this formula, so none was compared.", "The gap in r²SCAN+rVV10 is typically 20 to 30% too narrow, by our tests."], "values": {"formation_energy_eV_per_atom": -0.515, "energy_above_hull_meV_per_atom": 0, "cohesive_energy_eV_per_atom": 3.76, "band_gap_eV": 2.66, "gap_is_direct": false, "least_direct_gap_eV": 2.68, "density_g_per_cm3": 2.24, "volume_Å3_per_atom": 23.23, "magnetic_order": "none", "dimensions_of_bonding": 2, "is_polar": false, "nearest_neighbours_Å": {"P–S": 1.99, "Al–S": 2.36}, "neighbours": {"Al1 and Al2": "6 S at 2.36 to 2.54 Å [AlS₆ octahedron, angles 82 to 99°]", "P1, P2, P3 and P4": "4 S at 1.99 to 2.13 Å", "S1, S2, S5, S6, S7, S9, S11 and S12": "1 P at 1.99 to 2.02 Å and 1 Al at 2.36 to 2.45 Å (P–S–Al 82 to 87°)", "S3, S8 and S10": "2 P at 2.11 to 2.13 Å (105 to 107° apart)", "S4 and S13": "1 P at 2.07 Å and 2 Al at 2.50 to 2.54 Å"}, "shortest_distances_of_other_pairs_Å": {"Al–Al": 3.68}, "lowest_mixture_of_other_formulas": [{"formula": "AlPS4", "space_group": "P2_1/c", "share_of_atoms": 0.632, "formation_energy_eV_per_atom": -0.689, "structure_is_by_analogy": true}, {"formula": "P4S10", "space_group": "P-1", "share_of_atoms": 0.368, "formation_energy_eV_per_atom": -0.209, "structure_is_from": "the Materials Project"}], "energy_above_that_mixture_meV_per_atom": -3}, "structure": {"cell": {"a": 9.139, "b": 9.699, "c": 11.618, "alpha": 72.67, "beta": 69.32, "gamma": 69.13}, "sites": [["Al", "2i", 0.0993, 0.0124, 0.108], ["Al", "2i", 0.3987, 0.4882, 0.3917], ["P", "2i", -0.0002, 0.7463, 0.109], ["P", "2i", 0.2627, 0.4284, 0.2231], ["P", "2i", 0.2752, 0.0646, 0.2494], ["P", "2i", 0.3711, 0.7657, 0.4754], ["S", "2i", 0.0222, 0.1743, 0.7432], ["S", "2i", 0.0338, 0.1416, 0.2771], ["S", "2i", 0.0737, 0.5092, 0.1326], ["S", "2i", 0.1578, 0.8466, 0.9592], ["S", "2i", 0.2035, 0.2003, 0.9439], ["S", "2i", 0.1816, 0.3863, 0.41], ["S", "2i", 0.1956, 0.704, 0.4554], ["S", "2i", 0.3494, 0.9983, 0.4166], ["S", "2i", 0.3672, 0.9082, 0.1442], ["S", "2i", 0.3999, 0.2313, 0.1473], ["S", "2i", 0.4149, 0.5558, 0.1675], ["S", "2i", 0.3846, 0.732, 0.6516], ["S", "2i", 0.4131, 0.3709, 0.616]], "relaxed_in": "r²SCAN+rVV10", "before_relaxation": {"source": "a guess, made by putting other elements into another crystal's structure, and relaxing or resizing it with learned potentials", "space_group": "P-1", "cell": {"a": 9.541, "b": 9.828, "c": 12.036, "alpha": 71.93, "beta": 72.46, "gamma": 69.8}, "sites": [["Al", "2i", 0.1002, 0.0146, 0.1069], ["Al", "2i", 0.3925, 0.4845, 0.3976], ["P", "2i", 0.0071, 0.7472, 0.108], ["P", "2i", 0.2555, 0.4287, 0.2322], ["P", "2i", 0.2673, 0.068, 0.2504], ["P", "2i", 0.3713, 0.7616, 0.4721], ["S", "2i", 0.0072, 0.1748, 0.7525], ["S", "2i", 0.0401, 0.1397, 0.2681], ["S", "2i", 0.075, 0.5122, 0.1382], ["S", "2i", 0.149, 0.851, 0.9655], ["S", "2i", 0.1874, 0.2038, 0.9472], ["S", "2i", 0.1871, 0.3824, 0.4105], ["S", "2i", 0.2027, 0.6946, 0.458], ["S", "2i", 0.3407, 0.9942, 0.415], ["S", "2i", 0.3562, 0.9213, 0.1468], ["S", "2i", 0.3815, 0.2373, 0.161], ["S", "2i", 0.3992, 0.5547, 0.1831], ["S", "2i", 0.4003, 0.7295, 0.6382], ["S", "2i", 0.4289, 0.3682, 0.6132]]}}, "notes_on_the_results": {"notes": ["Through its 6 S, each Al shares edges with 1 Al and 3 P. Through their 4 S, P1 and P4 each share edges with 2 Al, and a corner with 1 P (P–S–P 105 to 107°). Through their 4 S, P2 and P3 each share an edge with 1 Al, and corners with 2 P (P–S–P 105 to 107°).", "The strongest bonds, judged by their lengths, form layers, and the shortest contact between those is S–S at 3.44 Å.", "The AlPS₄ in the mixture lies 23 meV per atom below a measured form, which is in space group P222 (COD 1528186).", "The relaxed crystal is itself among the listed phases, one built by analogy with a form of V₂P₄S₁₃.", "No moments survive from a start with parallel spins.", "The band gap is indirect, from a point near k = (0.25, 0.04, −0.19) to a point near k = (0.26, 0.33, 0.12). At their nearest, the two edges' k-points lie 0.25 Å⁻¹ apart. The least direct gap lies at a point near k = (0.21, 0.18, −0.12). Here k is in the reciprocal axes of the conventional cell."]}, "run_times": {"relaxation_and_ground_state": ["The learned potential PET-MAD, first guess at the structure, which DFT may not use (38 atoms): 20 s on 4 vCPUs (AMD EPYC).", "r²SCAN+rVV10 single point (38 atoms, 12 k-points, spin-polarised): 15 s on 16 vCPUs (AMD EPYC).", "r²SCAN+rVV10 relaxation, 2 runs (38 atoms): 26 s (48 k-points, 2 steps) and 32 s (12 k-points, 9 steps) on 16 vCPUs (AMD EPYC).", "r²SCAN+rVV10 single point with band energies, 3 runs (38 atoms, 12 k-points): from 20 s (bands at 31 k-points) to 39 s (bands at 45 k-points) on 16 vCPUs (AMD EPYC), summing to 86 s.", "Together these used 44 vCPU-minutes."]}}